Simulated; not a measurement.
{"formula": "ZrTaV2Ge2", "space_group": "P4mm", "property": "plasma frequency and Fermi velocity", "method": {"name": "r²SCAN", "program": "The DFT code and BoltzTraP2 26.3.1", "known_error": "In our tests on 28 metals, its plasma frequencies missed the measured ones by 13% in the median and were mostly too high, most of all in the magnets Fe and FeSn, at 1.7 and 2.6 times the measured."}, "notes": ["BoltzTraP2 interpolated the bands from 900 irreducible k-points. The sums over the Fermi surface are at 300 K, without spin–orbit coupling. The plasma frequency is Drude's, unscreened. All electrons are taken to have one mean free path λ, which isn't calculated. Correlations that make electrons heavier are left out.", "These are the figures of the magnetic order that is given, and can change much with that order."], "caution": "The crystal's structure or ground state is in some doubt; see the notes after the results.", "values": {"plasma_frequency_eV": 3.29, "rms_fermi_velocity_1e5_m_per_s": 4.05, "resistivity_times_mean_free_path_1e-16_ohm_m2": 19.7, "lowest_plasma_frequency_eV": 2.71, "highest_plasma_frequency_eV": 3.55, "resistivity_times_mean_free_path_along_best_axis_1e-16_ohm_m2": 17.2, "resistivity_times_mean_free_path_along_worst_axis_1e-16_ohm_m2": 27.8}, "structure": {"cell": {"a": 3.648, "c": 7.218}, "sites": [["Zr", "1a", 0, 0, 0], ["Ta", "1b", 0.5, 0.5, 0.2734], ["V", "2c", 0.5, 0, 0.6308], ["Ge", "1a", 0, 0, 0.379], ["Ge", "1b", 0.5, 0.5, 0.8854]], "relaxed_in": "r²SCAN", "starting_structure": "a calculated one from the Open Quantum Materials Database"}, "ground_state": {"method": "r²SCAN", "program": "dft", "energy_above_hull_meV_per_atom": 23, "magnetic_order": "antiferromagnetic"}, "notes_on_the_results": {"notes": ["The plasma frequency is 3.55 eV in the ab plane and 2.71 along c, with a root mean square of 3.29. On their own k-mesh, these sums have 0.40 states per eV and atom at the Fermi level.", "The resistivity times λ is 17.2 × 10⁻¹⁶ Ω m² in the ab plane and 27.8 along c, with a harmonic mean of 19.7.", "The remaining notes are on the crystal's structure and ground state.", "Only some starts reach its moments, and DFT often gives such a metal moments that the real one lacks, so this one's may not be real."]}, "run_times": {"this_property": ["r²SCAN single point with band energies, 5 runs (6 atoms, 968 k-points, spin-polarised): from 23 s (bands at 150 k-points) to 41 s (bands at 900 k-points) on 16 vCPUs (AMD EPYC), summing to 2.8 min.", "BoltzTraP2, band interpolation and Boltzmann transport, 3 runs (6 atoms, 12 bands): from 4 s (150 irreducible k-points) to 9 s (900 irreducible k-points) on 4 vCPUs (AMD EPYC), summing to 19 s.", "Together these used 46 vCPU-minutes."]}}